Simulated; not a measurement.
{"formula": "MgVO3", "space_group": "Cmcm", "property": "surface energy and band edges", "of": {"face": "(0 1 0)", "termination": "O, with MgV at 1.63 Å beneath it as cut"}, "method": {"name": "r²SCAN on a slab, with HSE06 for the band edges that are marked so", "program": "dft", "known_error": "Magnets with a gap are untested, and on ten faces of other crystals ionisation energies were on average 0.8 eV too low in r²SCAN and 0.4 eV off in HSE06, and up to 1.7 and 1.1 too low."}, "notes": ["The slab was started in the crystal's magnetic order, and no other was tried at the face.", "The band edges are the crystal's own, and leave out the face's states in the gap.", "The moments are sizes, for each element's outermost atoms, however deep those lie. Each is within a sphere whose radius is about 0.4 of its atom's shortest bond, so a change in that bond at the face changes the value by that alone.", "The cut breaks 7.3 Mg–O (1.94 Å) bonds per nm², for the two new faces together.", "The slab's atoms weren't shaken in DFT, so any distortion that orders the orbitals at the face may have been missed. In our tests with a U on six faces whose ions have a choice of orbitals, shaking lowered two surface energies, by 12 and 23%.", "The slab is bare and stoichiometric. A learned potential (PET-OMat) chose its cut and starting positions, from which r²SCAN relaxed it, with its middle held. A reconstruction may have been missed.", "The remaining notes are on the crystal's structure and ground state.", "r²SCAN can choose the wrong magnetic order, or give one to a crystal that really has none."], "caution": "Some of these results are doubtful; see the notes after them.", "values": {"surface_energy_J_per_m2": 0.88, "ionisation_energy_eV": 5.62, "electron_affinity_eV": 3.7, "ionisation_energy_hse06_eV": 7.38, "electron_affinity_hse06_eV": 3.19, "gap_at_face_eV": 1.57, "filled_surface_states_above_valence_top_eV": 0.34, "tensile_surface_stress_averaged_over_directions_N_per_m": -1.1, "outer_atoms_move_out_from_slab_middle_A": {"O": -0.03}, "moment_within_spheres_of_topmost_atoms_μB": {"V": 0.67}, "their_moment_within_spheres_in_the_crystal_μB": {"V": 0.71}}, "structure": {"cell": {"a": 5.251, "b": 10.102, "c": 5.226}, "sites": [["Mg", "4c", 0, 0.0745, 0.25], ["V", "4c", 0, 0.4296, 0.25], ["O", "4c", 0, 0.2665, 0.25], ["O", "8e", 0.2625, 0, 0]], "relaxed_in": "r²SCAN", "starting_structure": "a measured one from the Crystallography Open Database", "slab": {"atoms": 80, "thickness_A": 20.2, "surface_cell": {"a": 5.23, "b": 10.5, "gamma": 90.0}}}, "ground_state": {"method": "r²SCAN", "program": "dft", "energy_above_hull_meV_per_atom": 0, "magnetic_order": "antiferromagnetic"}, "notes_on_the_results": {"notes": ["In r²SCAN+U (U = 1 eV on V) the crystal has a gap of 2.53 eV. Here it's relaxed and cut without the U, since our slabs can't be started from the orbitals that it fills with one. The slab's d or f electrons may still have settled in other orbitals than the crystal's, which isn't checked directly.", "The remaining notes are on the crystal's structure and ground state.", "The crystal's relaxation began in space group Cmc2_1 with 10 atoms in the primitive cell, and ended within 0.03 Å of the higher symmetry of space group Cmcm.", "Without a U, the gap in r²SCAN of a compound with moments on an open d shell can be several times too narrow."]}, "run_times": {"this_property": ["The learned potential PET-OMat, first guess at the structure, which DFT may not use (20 atoms): 13 s on 4 vCPUs (AMD EPYC).", "The learned potential PET-OMat, screening and relaxations of candidate slabs, 5 runs: from 8 s (at most 96 atoms) to 7.2 min (at most 200 atoms, 5 faces) on 16 vCPUs (Intel Xeon), summing to 13 min.", "r²SCAN relaxation in a fixed cell, 5 runs (spin-polarised, cell with vacuum): from 3.9 min (80 atoms, 8 k-points, 2 steps) to 31 min (120 atoms, 4 k-points, 4 steps) on 16 vCPUs, summing to 68 min.", "r²SCAN relaxation in a fixed cell (180 atoms, 4 k-points, spin-polarised, cell with vacuum, 4 steps): 39 min on 32 vCPUs (AMD EPYC).", "r²SCAN single point, 9 runs (spin-polarised): from 31 s (20 atoms, 52 k-points) to 8.4 min (120 atoms, 4 k-points, cell with vacuum) on 16 vCPUs, summing to 28 min.", "r²SCAN single point, 2 runs (20 atoms, spin-polarised): 77 s (40 k-points) and 1.9 min (42 k-points) on 4 vCPUs (AMD EPYC).", "r²SCAN single point (180 atoms, 4 k-points, spin-polarised, cell with vacuum): 10 min on 32 vCPUs (AMD EPYC).", "r²SCAN single point with band energies, 2 runs (spin-polarised, cell with vacuum): 7.8 min (80 atoms, 8 k-points, bands at 18 k-points) and 31 min (100 atoms, 6 k-points, bands at 17 k-points) on 16 vCPUs.", "r²SCAN single point with band energies (20 atoms, 24 k-points, bands at 1 k-point, spin-polarised): 42 s on 4 vCPUs (Intel Xeon).", "r²SCAN single point with band energies (180 atoms, 4 k-points, bands at 14 k-points, spin-polarised, cell with vacuum): 44 min on 32 vCPUs (AMD EPYC).", "HSE06 single point with band energies (20 atoms, 24 k-points, bands at 2 k-points, spin-polarised): 6.0 min on 16 vCPUs (Intel Xeon).", "HSE06 single point, unfinished (60 atoms, 4 k-points, spin-polarised, cell with vacuum): 5.0 h on 16 vCPUs (AMD EPYC).", "HSE06 single point, 2 runs (spin-polarised, cell with vacuum): 20 min (120 atoms, 1 k-point) and 53 min (60 atoms, 6 k-points) on 16 vCPUs (AMD EPYC).", "Together these used 190 vCPU-hours.", "These runs were for 3 cuts of its faces together."]}}